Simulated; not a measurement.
{"formula": "Fr3CrF6", "space_group": "Fm-3m", "property": "electric field gradients and quadrupole couplings", "method": {"name": "r²SCAN+U (U = 1 eV on Cr)", "program": "dft", "known_error": "In our tests on 74 crystals, none a known magnet or with a U, 83 quadrupole couplings lay typically 10% from the measured ones, but small ones can be far off, and in four salts with nearly degenerate d orbitals Fe's Mössbauer splittings were mostly 1.6 to 3 times too large."}, "notes": ["The gradients are for atoms at rest. Vzz is the tensor's principal value of largest size. A site's number counts its element's sites in the structure's order.", "The gradients are those of the magnetic state, whose order, uneven filling of the orbitals or slight distortion can give a site a gradient or an asymmetry that the structure's symmetry forbids. Where it makes a site's atoms differ, the largest is given.", "The values leave out spin–orbit coupling.", "The remaining notes are on the crystal's structure and ground state.", "Nearly all the compounds of Fr from which the hull is built are copies of like elements' compounds, so a missing competing phase is likelier than usual.", "In our tests on five chlorides and bromides, the gap in r²SCAN with a U was up to 1.5 eV too narrow. We have tested no fluoride, whose gap may be several eV too narrow.", "r²SCAN+U can choose the wrong magnetic order, or give one to a crystal that really has none."], "caution": "The crystal's structure or ground state is in some doubt; see the notes after the results.", "values": {"sites": {"Fr1": {"Vzz_1e21_V_per_m2": 0.0}, "Fr2": {"Vzz_1e21_V_per_m2": 0.0}, "Cr": {"Vzz_1e21_V_per_m2": 0.0}, "F": {"Vzz_1e21_V_per_m2": 6.75, "asymmetry": 0.0, "Vzz_axis": "along ⟨100⟩ (towards a neighbouring Cr)"}}}, "structure": {"cell": {"a": 9.582}, "sites": [["Fr", "4a", 0, 0, 0], ["Fr", "8c", 0.25, 0.25, 0.25], ["Cr", "4b", 0.5, 0.5, 0.5], ["F", "24e", 0.2996, 0, 0]], "relaxed_in": "r²SCAN+U (U = 1 eV on Cr)", "starting_structure": "a guess, made by putting other elements into another crystal's structure, with its cell estimated from like compounds, by learned potentials and a fit to DFT's volumes"}, "ground_state": {"method": "r²SCAN+U", "program": "dft", "energy_above_hull_meV_per_atom": 0, "magnetic_order": "ferromagnetic", "kind_of_order_is_decided_in_this_method": false}, "notes_on_the_results": {"notes": ["Among the atoms of F, Vzz lies along 3 different directions.", "By Löwdin's projections, F's p orbital along the axis of Vzz holds 1.84 electrons, and the two across it 1.95 each on average. These counts move charge from anions to cations, so they compare only between sites with like neighbours, and to about 0.03 electron. In our tests an imbalance of under 0.2 electron followed the gradient poorly.", "The remaining notes are on the crystal's structure and ground state.", "The magnetic order is undecided, since the lowest states are too close to rank with confidence.", "The gap depends on the order: in r²SCAN+U and on the same k-points, another state, with opposed spins and no net moment, has a gap that is 0.12 eV wider."]}, "run_times": {"this_property": ["r²SCAN+U single point with electric field gradients (10 atoms, 6×6×6 k-mesh, spin-polarised): 36 s on 4 vCPUs (Intel Xeon).", "r²SCAN+U single point (10 atoms, 6×6×6 k-mesh, spin-polarised): 45 s on 4 vCPUs (Intel Xeon).", "Together these used 5.4 vCPU-minutes."]}}